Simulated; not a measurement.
{"material": "I4/mmm TiH₂(101) on P-3m1 Co₂AlSi₂(11-20)", "family": "joints between two conductors", "design": {"substrate": "Co2AlSi2", "film": "TiH2", "fit": 1}, "method": "One abrupt interface between two stoichiometric slabs in vacuum, at 0 K, with the film strained to the substrate. Each crystal was relaxed beforehand in r²SCAN+rVV10 in VASP. The learned potential PET-MAD ranked its faces and endings, and with D3 chose the arrangement, and but for a ferromagnet set the film's thinning and inner displacements and each slab's far face, which DFT holds as they are. r²SCAN+rVV10 in our DFT code (PAW, 480 eV, dipole correction) relaxed up to 6 Å on each side of the interface, and the same atoms of each slab alone, for up to three pairs of endings. The values are those of the pair with the highest work of separation less what its two cuts cost in the potential.", "check_against_measurements": {"summary": "The works were compared with published values for 30 pairs. The 6 pairs of solid elements, whose values rest on estimated surface energies, were 0.27 J/m² off (root mean square), but the 24 of a metal on a carbide, nitride or boride, mostly measured as liquid drops and then raised by 28% (the median by which the solid metals' calculated surface energies exceed their liquids' measured surface tensions), were 1.3 J/m² too high on average, and their differences hardly beat predicting none (1.15 against 1.26 J/m²). The work functions of 41 faces, nearly all of elements, were 0.31 eV off, and 0.11 eV too low on average. Works between other compounds, and the distance, are unchecked. About a fifth of the library was added after this comparison: most of its magnets, ordered alloys and semimetals, every crystal of over 24 atoms, and those with Pr, Nd or a noble gas.", "properties": {"work of separation": {"bar": "missed, with an error in a change of 1.18 J/m², against a bar of 0.45 and 1.44 for predicting no change", "least_change_taken_as_resolved": "1.45 J/m²"}, "contact potential": {"bar": "missed, with an error in a change of 0.41 eV, against a bar of 0.30 and 0.82 for predicting no change", "least_change_taken_as_resolved": "0.45 eV"}}}, "warnings": ["Nothing tests whether the two crystals would react, or whether this interface could be grown. Other faces, endings or oxygen contents can give very different values."], "substrate": {"formula": "Co2AlSi2", "space_group": "P-3m1", "lattice_lengths_A": [3.884, 3.884, 4.58], "face": "(11-20)", "cells_in_the_ending": 1, "outer_planes_before_relaxing": "Co₂AlSi₂, Co₂AlSi₂ at 1.9 Å", "bare_work_function_eV": 5.02}, "film": {"formula": "TiH2", "space_group": "I4/mmm", "lattice_lengths_A": [3.194, 3.194, 4.168], "face": "(101)", "cells_in_the_ending": 1, "outer_planes_before_relaxing": "H, Ti at 0.6 Å, H at 1.3 Å, H at 2.5 Å", "bare_work_function_eV": 4.13}, "fit": "11 cells of TiH₂(101) on 3 of Co₂AlSi₂(11-20), with [31-3] along [1-101], in 92.4 Å² and 222 atoms; the film is strained by +1.3% and −1.1% in the plane and −0.2% along its normal", "values": {"work_of_separation_J_per_m2": 2.45, "shortest_distance_across_A": 1.64, "contact_potential_eV": -0.88}, "standard_errors": {}, "definitions": {"work_of_separation_J_per_m2": "The energy to part the interface into two relaxed slabs, with the film still strained.", "shortest_distance_across_A": "The shortest distance between an atom of the substrate and one of the film.", "contact_potential_eV": "The film's work function less the substrate's, on the bare faces that join."}, "search": ["the learned potential PET-MAD, with D3's dispersion, relaxed 32 placings, and has a work of separation of 2.62 J/m² for this one", "Co₂AlSi₂ ends, before relaxing and in one cell of its face, in Co₂AlSi₂, Co₂AlSi₂ at 1.9 Å", "TiH₂ ends, before relaxing and in one cell of its face, in H, Ti at 0.6 Å, H at 1.3 Å, H at 2.5 Å"], "other_endings": [], "bonding": "shortest distance across 1.64 Å (H–Co, the film's atom first); contacts within 1.17 times their covalent radii and 0.7 Å of both atoms' shortest: H–Co 4.3 per nm² at 1.64–1.71 Å, Ti–Co 4.3 per nm² at 2.51–3.24 Å, Ti–Si 8.7 per nm² at 2.55–2.96 Å, Ti–Al 4.3 per nm² at 2.59–2.87 Å", "structure": {"cell_A": [[4.58, 6.727, 0.0], [-9.161, 6.727, 0.0], [0.0, 0.0, 33.6]], "symbols": "Co Co Al Si Si Co Co Al Si Si Co Co Al Si Si Co Co Al Si Si Co Co Al Si Si Co Co Al Si Si Co Co Al Si Si Co Co Al Si Si Co Co Al Si Si Co Co Al Si Si Co Co Al Si Si Co Co Al Si Si Co Co Al Si Si Co Co Al Si Si Co Co Al Si Si Co Co Al Si Si Co Co Al Si Si Co Co Al Si Si H Ti H H Ti H H Ti H H Ti H H Ti H H Ti H H Ti H H Ti H H Ti H H Ti H H Ti H H Ti H H Ti H H Ti H H Ti H H Ti H H Ti H H Ti H H Ti H H Ti H H Ti H H Ti H H Ti H H Ti H H Ti H H Ti H H Ti H H Ti H H Ti H H Ti H H Ti H H Ti H H Ti H H Ti H H Ti H H Ti H H Ti H H Ti H H Ti H H Ti H H Ti H H Ti H H Ti H H Ti H", "substrate_atoms": 90, "positions_from_the_learned_potential_A": [[-0.7, 7.83, 6.72], [-3.88, 12.35, 6.72], [-4.57, 10.09, 6.52], [-2.96, 7.79, 6.73], [-6.19, 5.67, 6.73], [-5.33, 4.46, 8.62], [-3.83, 8.99, 8.62], [-0.0, 0.0, 8.63], [-3.0, 11.21, 8.55], [-1.58, 8.97, 8.55], [-0.74, 7.85, 10.55], [-3.84, 12.33, 10.55], [-4.58, 10.09, 10.55], [-2.99, 7.86, 10.53], [-6.17, 5.59, 10.53], [-5.33, 4.47, 12.51], [-3.83, 8.96, 12.48], [4.56, 6.73, 12.49], [-2.99, 11.22, 12.46], [-1.59, 8.98, 12.47], [-0.74, 7.85, 14.47], [-3.83, 12.34, 14.45], [-4.57, 10.1, 14.39], [-3.0, 7.86, 14.42], [-6.15, 5.63, 14.44], [-5.26, 4.5, 16.5], [-3.89, 9.03, 16.34], [-4.45, 6.75, 16.45], [-2.92, 11.13, 16.19], [-1.63, 8.9, 16.34], [-5.28, 7.83, 6.72], [0.7, 5.63, 6.72], [0.01, 3.36, 6.52], [-7.55, 7.79, 6.73], [2.97, 5.67, 6.73], [-5.33, 11.19, 8.62], [0.75, 2.26, 8.62], [-0.0, 6.73, 8.63], [1.58, 4.48, 8.55], [-6.16, 8.97, 8.55], [-5.32, 7.85, 10.55], [0.74, 5.61, 10.55], [-0.0, 3.36, 10.55], [-7.57, 7.86, 10.53], [2.99, 5.59, 10.53], [-5.31, 11.22, 12.49], [0.74, 2.23, 12.51], [-0.0, 6.74, 12.48], [1.6, 4.48, 12.47], [-6.17, 8.97, 12.46], [-5.32, 7.82, 14.4], [0.76, 5.6, 14.39], [0.01, 3.36, 14.45], [-7.6, 7.81, 14.39], [3.01, 5.6, 14.43], [-5.32, 11.16, 16.41], [0.72, 2.24, 16.48], [4.54, 6.67, 16.46], [1.58, 4.44, 16.28], [-6.21, 9.0, 16.04], [-0.7, 1.11, 6.72], [-3.88, 5.63, 6.72], [-4.57, 3.36, 6.52], [1.62, 7.79, 6.73], [-1.61, 5.67, 6.73], [-0.75, 4.46, 8.62], [0.75, 8.99, 8.62], [-4.58, 6.73, 8.63], [-3.0, 4.48, 8.55], [-1.58, 2.25, 8.55], [-0.74, 1.12, 10.55], [-3.84, 5.61, 10.55], [-4.58, 3.36, 10.55], [1.59, 7.86, 10.53], [-1.59, 5.59, 10.53], [-0.74, 4.48, 12.49], [0.74, 8.97, 12.52], [-4.57, 6.72, 12.46], [-2.99, 4.48, 12.48], [-1.59, 2.26, 12.47], [-0.74, 1.11, 14.48], [-3.85, 5.61, 14.42], [-0.07, 10.09, 14.48], [1.6, 7.86, 14.39], [-1.57, 5.64, 14.39], [-0.74, 4.53, 16.35], [0.71, 8.97, 16.52], [0.24, 6.69, 16.32], [-2.95, 4.42, 16.09], [-1.6, 2.32, 16.26], [1.67, 3.83, 27.08], [2.37, 5.47, 26.3], [0.99, 2.22, 25.71], [2.4, 5.51, 24.46], [1.02, 2.27, 23.81], [1.73, 3.93, 23.19], [1.06, 2.33, 21.92], [1.76, 3.95, 21.25], [2.44, 5.6, 20.6], [1.8, 3.94, 19.32], [-6.25, 9.28, 18.56], [1.03, 2.3, 18.08], [1.25, 6.88, 27.08], [1.95, 8.52, 26.3], [0.58, 5.28, 25.71], [1.98, 8.57, 24.46], [0.61, 5.33, 23.81], [1.32, 6.99, 23.19], [0.64, 5.35, 21.91], [1.34, 7.01, 21.32], [-2.54, 1.95, 20.72], [1.35, 7.03, 19.42], [2.46, 5.63, 18.65], [0.66, 5.49, 18.57], [-4.99, 12.39, 27.08], [0.28, 0.57, 26.3], [-5.67, 10.79, 25.71], [0.32, 0.62, 24.46], [-5.64, 10.84, 23.81], [-4.93, 12.49, 23.19], [-5.63, 10.85, 21.91], [-4.93, 12.5, 21.31], [0.38, 0.72, 20.78], [-4.92, 12.54, 19.43], [-3.79, 11.14, 18.73], [-5.52, 10.99, 18.04], [-0.83, 1.99, 27.08], [-0.13, 3.63, 26.3], [3.07, 7.12, 25.71], [-0.1, 3.67, 24.46], [3.11, 7.17, 23.81], [-0.77, 2.09, 23.19], [3.14, 7.21, 21.92], [-0.74, 2.16, 21.33], [-0.05, 3.8, 20.61], [-0.72, 2.18, 19.45], [0.4, 0.75, 18.92], [3.22, 7.28, 18.19], [-1.25, 5.05, 27.08], [-0.55, 6.69, 26.3], [-1.92, 3.45, 25.71], [-0.52, 6.73, 24.46], [-1.89, 3.5, 23.81], [-1.18, 5.15, 23.19], [-1.88, 3.55, 21.92], [-1.17, 5.18, 21.29], [-0.44, 6.82, 20.68], [-1.19, 5.22, 19.39], [-0.02, 3.81, 18.65], [-1.85, 3.58, 18.42], [-1.66, 8.11, 27.08], [-0.97, 9.75, 26.3], [-2.34, 6.51, 25.71], [-0.93, 9.79, 24.46], [-2.31, 6.55, 23.81], [-1.6, 8.21, 23.19], [-2.28, 6.59, 21.92], [-1.58, 8.24, 21.31], [-0.89, 9.9, 20.69], [-1.59, 8.25, 19.43], [-0.49, 6.88, 18.77], [-2.24, 6.67, 18.02], [-3.75, 3.22, 27.08], [-3.05, 4.85, 26.3], [0.16, 8.34, 25.71], [-3.02, 4.9, 24.46], [0.19, 8.39, 23.81], [-3.68, 3.32, 23.19], [0.22, 8.43, 21.92], [-3.66, 3.38, 21.31], [-2.95, 4.99, 20.61], [-3.65, 3.39, 19.42], [-2.51, 1.93, 18.84], [0.34, 8.53, 18.13], [-4.16, 6.27, 27.08], [-3.46, 7.91, 26.3], [-4.84, 4.67, 25.71], [-3.43, 7.95, 24.46], [-4.8, 4.72, 23.81], [-4.1, 6.37, 23.19], [-4.79, 4.78, 21.92], [-4.06, 6.41, 21.28], [-3.37, 8.06, 20.62], [-4.07, 6.4, 19.38], [-2.97, 5.02, 18.61], [-4.85, 4.78, 18.09], [-4.58, 9.33, 27.08], [-3.88, 10.97, 26.3], [-5.25, 7.73, 25.71], [-3.85, 11.01, 24.46], [-5.22, 7.78, 23.81], [-4.51, 9.43, 23.19], [-5.17, 7.81, 21.91], [-4.5, 9.46, 21.27], [-3.79, 11.11, 20.65], [-4.51, 9.48, 19.36], [-3.35, 8.05, 18.66], [-5.18, 7.77, 18.2], [-2.08, 11.17, 27.08], [-5.96, 6.08, 26.3], [-2.76, 9.56, 25.71], [-5.93, 6.12, 24.46], [-2.72, 9.61, 23.81], [-2.01, 11.27, 23.19], [-2.71, 9.65, 21.91], [-2.01, 11.31, 21.31], [-5.86, 6.23, 20.69], [-2.01, 11.3, 19.43], [-0.86, 9.87, 18.78], [-2.66, 9.74, 18.49], [-7.08, 7.5, 27.08], [-6.38, 9.14, 26.3], [-7.75, 5.89, 25.71], [-6.35, 9.18, 24.46], [-7.72, 5.94, 23.81], [-7.01, 7.6, 23.19], [-7.71, 6.0, 21.92], [-6.96, 7.66, 21.32], [-6.27, 9.27, 20.59], [-6.95, 7.68, 19.41], [-5.9, 6.2, 18.8], [-7.7, 6.12, 18.18]], "relaxed_positions_A": [[-0.7, 7.83, 6.72], [-3.88, 12.35, 6.72], [-4.57, 10.09, 6.52], [-2.96, 7.79, 6.73], [-6.19, 5.67, 6.73], [-5.33, 4.46, 8.62], [-3.83, 8.99, 8.62], [-0.0, 0.0, 8.63], [-3.0, 11.21, 8.55], [-1.58, 8.97, 8.55], [-0.74, 7.85, 10.55], [-3.84, 12.33, 10.55], [-4.58, 10.09, 10.55], [-2.99, 7.86, 10.53], [-6.17, 5.59, 10.53], [-5.32, 4.47, 12.51], [-3.84, 8.95, 12.48], [4.56, 6.72, 12.49], [-2.98, 11.21, 12.47], [-1.59, 8.96, 12.48], [-0.75, 7.85, 14.47], [-3.83, 12.32, 14.47], [-4.58, 10.09, 14.38], [-3.0, 7.86, 14.41], [-6.16, 5.61, 14.44], [-5.24, 4.49, 16.54], [-3.91, 9.05, 16.38], [-4.39, 6.73, 16.47], [-2.92, 11.14, 16.22], [-1.64, 8.92, 16.38], [-5.28, 7.83, 6.72], [0.7, 5.63, 6.72], [0.01, 3.36, 6.52], [-7.55, 7.79, 6.73], [2.97, 5.67, 6.73], [-5.33, 11.19, 8.62], [0.75, 2.26, 8.62], [-0.0, 6.73, 8.63], [1.58, 4.48, 8.55], [-6.16, 8.97, 8.55], [-5.32, 7.85, 10.55], [0.74, 5.61, 10.55], [-0.0, 3.36, 10.55], [-7.57, 7.86, 10.53], [2.99, 5.59, 10.53], [-5.31, 11.21, 12.48], [0.73, 2.22, 12.5], [-0.0, 6.73, 12.49], [1.61, 4.48, 12.47], [-6.18, 8.96, 12.46], [-5.32, 7.82, 14.43], [0.76, 5.58, 14.4], [0.01, 3.33, 14.44], [-7.59, 7.8, 14.39], [3.0, 5.58, 14.43], [-5.35, 11.14, 16.4], [0.7, 2.21, 16.53], [4.55, 6.64, 16.48], [1.58, 4.41, 16.3], [-6.23, 8.98, 16.08], [-0.7, 1.11, 6.72], [-3.88, 5.63, 6.72], [-4.57, 3.36, 6.52], [1.62, 7.79, 6.73], [-1.61, 5.67, 6.73], [-0.75, 4.46, 8.62], [0.75, 8.99, 8.62], [-4.58, 6.73, 8.63], [-3.0, 4.48, 8.55], [-1.58, 2.25, 8.55], [-0.74, 1.12, 10.55], [-3.84, 5.61, 10.55], [-4.58, 3.36, 10.55], [1.59, 7.86, 10.53], [-1.59, 5.59, 10.53], [-0.74, 4.48, 12.49], [0.74, 8.97, 12.52], [-4.58, 6.72, 12.47], [-2.99, 4.48, 12.48], [-1.6, 2.24, 12.48], [-0.73, 1.09, 14.5], [-3.86, 5.6, 14.43], [-0.06, 10.08, 14.48], [1.59, 7.83, 14.41], [-1.59, 5.62, 14.39], [-0.75, 4.47, 16.32], [0.71, 8.95, 16.54], [0.13, 6.67, 16.33], [-2.95, 4.39, 16.11], [-1.6, 2.29, 16.27], [1.65, 3.8, 27.17], [2.35, 5.44, 26.39], [0.98, 2.19, 25.8], [2.38, 5.48, 24.55], [1.01, 2.24, 23.9], [1.72, 3.9, 23.28], [1.06, 2.33, 21.99], [1.76, 3.96, 21.32], [2.46, 5.61, 20.68], [1.8, 3.99, 19.38], [-6.25, 9.32, 18.61], [1.04, 2.38, 18.13], [1.23, 6.85, 27.17], [1.93, 8.49, 26.39], [0.56, 5.25, 25.8], [1.97, 8.54, 24.55], [0.59, 5.3, 23.9], [1.3, 6.95, 23.28], [0.63, 5.36, 21.98], [1.34, 7.03, 21.39], [-2.53, 1.96, 20.78], [1.35, 7.06, 19.47], [2.51, 5.64, 18.73], [0.7, 5.6, 18.36], [-5.01, 12.36, 27.17], [0.27, 0.54, 26.39], [-5.69, 10.76, 25.8], [0.3, 0.59, 24.55], [-5.65, 10.8, 23.9], [-4.95, 12.46, 23.28], [-5.63, 10.86, 21.98], [-4.92, 12.52, 21.38], [0.38, 0.74, 20.8], [-4.89, 12.57, 19.47], [-3.78, 11.19, 18.72], [-5.52, 11.0, 18.07], [-0.85, 1.96, 27.17], [-0.15, 3.6, 26.39], [3.06, 7.09, 25.8], [-0.12, 3.64, 24.55], [3.09, 7.14, 23.9], [-0.78, 2.06, 23.28], [3.13, 7.21, 22.0], [-0.73, 2.18, 21.39], [-0.05, 3.81, 20.67], [-0.72, 2.25, 19.48], [0.36, 0.81, 18.93], [3.19, 7.3, 18.21], [-1.26, 5.02, 27.17], [-0.57, 6.66, 26.39], [-1.94, 3.42, 25.8], [-0.53, 6.7, 24.55], [-1.91, 3.47, 23.9], [-1.2, 5.12, 23.28], [-1.87, 3.56, 21.99], [-1.16, 5.19, 21.34], [-0.45, 6.84, 20.74], [-1.17, 5.27, 19.41], [0.0, 3.91, 18.65], [-1.84, 3.6, 18.39], [-1.68, 8.08, 27.17], [-0.98, 9.72, 26.39], [-2.36, 6.48, 25.8], [-0.95, 9.76, 24.55], [-2.32, 6.52, 23.9], [-1.61, 8.18, 23.28], [-2.29, 6.6, 21.98], [-1.59, 8.26, 21.38], [-0.89, 9.91, 20.75], [-1.59, 8.3, 19.48], [-0.47, 6.96, 18.83], [-2.22, 6.72, 18.05], [-3.76, 3.18, 27.17], [-3.06, 4.82, 26.39], [0.14, 8.31, 25.8], [-3.03, 4.87, 24.55], [0.18, 8.36, 23.9], [-3.7, 3.29, 23.28], [0.21, 8.44, 22.0], [-3.66, 3.39, 21.38], [-2.95, 5.01, 20.67], [-3.63, 3.43, 19.47], [-2.51, 1.97, 18.88], [0.35, 8.58, 18.17], [-4.18, 6.24, 27.17], [-3.48, 7.88, 26.39], [-4.85, 4.64, 25.8], [-3.45, 7.92, 24.55], [-4.82, 4.69, 23.9], [-4.11, 6.34, 23.28], [-4.79, 4.78, 21.99], [-4.05, 6.42, 21.34], [-3.37, 8.07, 20.67], [-4.07, 6.43, 19.42], [-2.94, 5.08, 18.63], [-4.82, 4.8, 18.14], [-4.59, 9.3, 27.17], [-3.9, 10.94, 26.39], [-5.27, 7.7, 25.8], [-3.86, 10.98, 24.55], [-5.24, 7.75, 23.9], [-4.53, 9.4, 23.28], [-5.18, 7.82, 21.98], [-4.5, 9.47, 21.33], [-3.79, 11.11, 20.7], [-4.5, 9.52, 19.39], [-3.33, 8.1, 18.66], [-5.19, 7.8, 18.22], [-2.1, 11.13, 27.17], [-5.98, 6.05, 26.39], [-2.77, 9.53, 25.8], [-5.95, 6.09, 24.55], [-2.74, 9.58, 23.9], [-2.03, 11.24, 23.28], [-2.72, 9.66, 21.98], [-2.01, 11.32, 21.38], [-5.86, 6.24, 20.73], [-2.01, 11.32, 19.48], [-0.85, 9.9, 18.85], [-2.63, 9.77, 18.49], [-7.09, 7.47, 27.17], [-6.4, 9.1, 26.39], [-7.77, 5.86, 25.8], [-6.36, 9.15, 24.55], [-7.74, 5.91, 23.9], [-7.03, 7.57, 23.28], [-7.7, 6.0, 22.0], [-6.97, 7.68, 21.37], [-6.27, 9.29, 20.65], [-6.97, 7.71, 19.43], [-5.9, 6.22, 18.85], [-7.71, 6.17, 18.18]], "largest_force_eV_per_A": 0.073}, "run_times": ["structure search with the learned potential PET-MAD and D3 (222 atoms): 295 s on 16 vCPUs (AMD EPYC).", "r²SCAN+rVV10 relaxation of a slab in our DFT code, 3 runs (90 to 222 atoms): 47 to 549 s each on 16 vCPUs (AMD EPYC, Intel Xeon).", "r²SCAN+rVV10 single point of a slab in our DFT code, 3 runs (90 to 222 atoms): 70 to 626 s each on 16 vCPUs (AMD EPYC, Intel Xeon)."]}